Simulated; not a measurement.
{"formula": "Cs4PuCl7", "space_group": "C2/m", "property": "effective masses", "method": {"name": "r²SCAN+rVV10 without spin–orbit coupling or phonons, as the bare bands' conductivity masses, averaged over each edge's carriers at 300 K", "program": "The DFT code and BoltzTraP2 26.3.1"}, "notes": ["A carrier's mass is the harmonic mean over directions.", "The distance to the next band is the least at one k-point, among the states within 0.1 eV of the edge.", "A density-of-states mass is that of one band with both spins which would hold as many carriers.", "The moments are held in their order, which a real crystal may have lost at 300 K. Another order, even of nearly the same energy, can halve or double a heavy mass.", "Values are capped at 50 mₑ. A heavier mass is only rough, and the interpolation's noise can make it far too light.", "In reality an actinide's 5f bands are much changed by spin–orbit coupling and by correlation, which are left out, so the figures for any edge that is made of them are only a rough guide.", "Coordinates of k are in the reciprocal axes of the conventional cell.", "The remaining notes are on the crystal's structure and ground state.", "A partly filled 5f shell has several states in r²SCAN, and a calculation can end in one that is up to 0.1 eV per atom above the lowest, with another gap and another ranking of the magnetic orders.", "r²SCAN puts the filled 5f levels of plutonium too high and the empty ones too low, so the real gap may be much wider than r²SCAN's, as it was by 1.5 to 2 eV in our tests of three dioxides.", "With spin–orbit coupling a gap in r²SCAN+rVV10 is usually too narrow, so it needn't be nearer the real one than the gap without.", "r²SCAN+rVV10 can choose the wrong magnetic order, or give one to a crystal that really has none."], "caution": "Some of these results are doubtful; see the notes after them.", "structure": {"cell": {"a": 23.724, "b": 5.523, "c": 7.424, "beta": 104.4}, "sites": [["Cs", "4i", 0.301, 0, 0.7931], ["Cs", "4i", 0.418, 0, 0.3576], ["Pu", "2a", 0, 0, 0], ["Cl", "2b", 0, 0.5, 0], ["Cl", "4i", 0.0531, 0, 0.3614], ["Cl", "4i", 0.107, 0, 0.9366], ["Cl", "4i", 0.2797, 0, 0.2914]], "relaxed_in": "r²SCAN+rVV10", "starting_structure": "a calculated one from the Alexandria database"}, "values": {"electron_mass_mₑ": 11, "electron_masses_by_direction_mₑ": {"along b": 3.5, "along c": "over 50", "normal to the bc plane": "over 50"}, "electron_density_of_states_mass_mₑ": 7.3, "effective_density_of_conduction_states_at_300_K_per_cm3": 4.9e+20, "conduction_bottom_at": "zone-boundary point k = (0.5, 0.5, 0)", "distance_to_the_next_conduction_band_of_its_spin_eV": 0.05, "distance_to_the_conduction_bottom_of_the_other_spin_eV": 1.59, "hole_mass_mₑ": "over 50", "hole_masses_by_direction_mₑ": {"along b": 24, "along c": "over 50", "normal to the bc plane": "over 50"}, "hole_density_of_states_mass_mₑ": 11, "effective_density_of_valence_states_at_300_K_per_cm3": 8.7e+20, "valence_top_at": "zone-boundary point k = (0, 0, 0.5)", "distance_to_the_next_valence_band_of_its_spin_eV": 0.18, "distance_to_the_valence_top_of_the_other_spin_eV": 1.76}, "ground_state": {"method": "r²SCAN+rVV10", "program": "dft", "energy_above_hull_meV_per_atom": 94, "magnetic_order": "ferromagnetic", "kind_of_order_is_decided_in_this_method": false}, "notes_on_the_results": {"notes": ["Electrons, whose edge lies at the zone-boundary point k = (0.5, 0.5, 0): 3.55 mₑ along b, 2000 along c and over 100000 normal to the bc plane, with a harmonic mean of 10.6. Their density-of-states mass, that of one band with both spins which would hold as many carriers as all their valleys do, is 7.26 mₑ. At the edge's own wavevector, the next band of its spin lies 0.09 eV higher. Among the states within 0.1 eV of the edge, that vertical distance falls to about 0.05 eV. The other spin's edge lies about 1.59 eV higher.", "Holes, whose edge lies at the zone-boundary point k = (0, 0, 0.5): 23.6 mₑ along b, 4600 along c and over 100000 normal to the bc plane, with a harmonic mean of 71. Their density-of-states mass, that of one band with both spins which would hold as many carriers as all their valleys do, is 10.6 mₑ. At the edge's own wavevector, the next band of its spin lies 0.21 eV lower. Among the states within 0.1 eV of the edge, that vertical distance falls to about 0.18 eV. The other spin's edge lies about 1.76 eV lower.", "HSE06 puts the conduction bottom at zone-boundary point k = (0.5, 0.5, −0.5), so the electrons' masses may differ from these.", "HSE06 puts the valence top at Γ, so the holes' masses may differ from these.", "The gap of these bands, 0.98 eV, is well under HSE06's, 3.49, so their edges may be other states than the real ones, or have other shapes.", "The remaining notes are on the crystal's structure and ground state.", "The ground state's moments on plutonium are the spins alone, without the orbital moments that spin–orbit coupling brings. The real moments on plutonium, and their order, may be quite different, or they may vanish.", "The magnetic order is undecided, since the lowest states are too close to rank with confidence."], "on_the_method": {"known_error": "We have no test on magnets or on bands as narrow as its electrons' and holes', whose masses depend strongly on the functional, and whose real carriers often hop as small polarons."}}, "run_times": {"this_property": ["r²SCAN+rVV10 single point with band energies, 4 runs (12 atoms, 120 k-points, spin-polarised): from 2.1 min (bands at 168 k-points) to 3.4 min (bands at 320 k-points) on 16 vCPUs (Intel Xeon), summing to 11 min.", "BoltzTraP2, band interpolation and Boltzmann transport (12 atoms, 5 bands, 168 irreducible k-points): 3 s on 4 vCPUs (AMD EPYC).", "Together these used 3.0 vCPU-hours."]}}